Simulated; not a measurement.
{"formula": "LiV3O8", "space_group": "P2_1/m", "property": "relaxed structure and ground state", "method": {"name": "r²SCAN+D4", "program": "dft", "in_general": "The crystal is relaxed with density functional theory in a plane-wave PAW code, using r²SCAN+D4, with spin. That is r²SCAN, a meta-GGA functional, with the D4 correction for dispersion forces. DFT starts from a learned potential's guess (PET-MAD or PET-OMat) where that lies near the starting structure, and from the starting structure too where the guess goes far. A few collinear magnetic orders are tried wherever a moment survives, and the relaxation keeps the starting symmetry unless such an order lowers it. All this is at 0 K, for perfectly ordered crystals, without zero-point energy, spin–orbit coupling or a Hubbard U. D4 adds an attraction between pairs of atoms, whose strength goes by their elements, their numbers of neighbours and their estimated charges, and a term for triples. For many elements the pairs' strength can change abruptly with the number of neighbours, which put steps of up to 40 meV per atom in the energies of their measured crystals as we scaled the cells. Such steps turned up with Be, Na, Mg, K, Ca, Cr, Mn, Fe, Co, Ni, Rb, Sr, Tc, Ru, Pd, In, Sn, Cs, Ba, Eu, Re, Os, Tl and Pb, though seldom with some of them. Smaller ones, of up to about 7 meV per atom, also turned up with some of the other elements, most often Mo and W."}, "structure": {"cell": {"a": 6.615, "b": 3.54, "c": 11.698, "beta": 104.54}, "sites": [["Li", "2e", 0.1851, 0.25, 0.1809], ["V", "2e", 0.6979, 0.25, 0.0383], ["V", "2e", 0.7303, 0.25, 0.3066], ["V", "2e", 0.8661, 0.25, 0.5806], ["O", "2e", 0.0544, 0.25, 0.4288], ["O", "2e", 0.1801, 0.25, 0.6759], ["O", "2e", 0.3919, 0.25, 0.9585], ["O", "2e", 0.5033, 0.25, 0.2182], ["O", "2e", 0.6656, 0.25, 0.4497], ["O", "2e", 0.7575, 0.25, 0.688], ["O", "2e", 0.825, 0.25, 0.9376], ["O", "2e", 0.8771, 0.25, 0.1734]], "relaxed_in": "r²SCAN+D4", "starting_structure": "a calculated one from the Materials Project", "before_relaxation": {"space_group": "P2_1/m", "cell": {"a": 6.658, "b": 3.557, "c": 11.718, "beta": 104.44}, "sites": [["Li", "2e", 0.1839, 0.25, 0.1822], ["V", "2e", 0.6966, 0.25, 0.0385], ["V", "2e", 0.7292, 0.25, 0.307], ["V", "2e", 0.8699, 0.25, 0.5809], ["O", "2e", 0.0508, 0.25, 0.4286], ["O", "2e", 0.1827, 0.25, 0.6751], ["O", "2e", 0.3929, 0.25, 0.9582], ["O", "2e", 0.5001, 0.25, 0.2186], ["O", "2e", 0.6666, 0.25, 0.4515], ["O", "2e", 0.764, 0.25, 0.691], ["O", "2e", 0.8253, 0.25, 0.9375], ["O", "2e", 0.8752, 0.25, 0.1745]]}}, "values": {"volume_Å3_per_atom": 11.05, "density_g_per_cm3": 3.6, "formation_energy_eV_per_atom": -2.539, "band_gap_eV": 1.9, "least_direct_gap_eV": 2.25, "magnetic_order": "none"}, "notes_on_the_results": {"notes": ["Relaxed LiV₃O₈: space group P2_1/m, 24 atoms in the primitive cell, 11.05 Å³ per atom, 3.60 g/cm³", "Neighbours: Li has 6 O at 2.02 to 2.31 Å [LiO₆ octahedron, uneven bonds, angles 77 to 104°]. V1 has 5 O at 1.61 to 2.01 Å [distorted VO₅ square pyramid]. V2 has 6 O (1 at 1.60 and 5 at 1.83 to 2.26 Å) [VO₆ octahedron, uneven bonds, angles 73 to 107°]. V3 has 6 O (4 at 1.60 to 1.86, 1 at 2.10 and 1 at 2.41 Å) [VO₆ octahedron, uneven bonds, angles 76 to 107°]. O1 has 4 V (2 at 1.86, 1 at 2.26 and 1 at 2.41 Å, the nearest two 145° apart). O2 has 3 V (2 at 1.86 and 1 at 2.10 Å, the nearest two 144° apart). O3 has 3 V (2 at 1.87 and 1 at 2.01 Å). O4 has 1 V at 1.60 Å and 1 Li at 2.04 Å. O5 has 2 V at 1.76 and 1.83 Å (120° apart). O6 and O7 have 1 V at 1.60 to 1.61 Å and 2 Li at 2.24 to 2.31 Å. O8 has 2 V at 1.72 and 2.03 Å and 1 Li at 2.02 Å. The shortest V–V distance is 3.09 Å, Li–V 3.24 Å and Li–Li 3.54 Å.", "Formation energy: −2.539 eV per atom, from bcc Li (space group Im-3m), bcc V (space group Im-3m) and O₂ molecules.", "Magnetism: no moments survive from a start with parallel spins.", "Band gap (r²SCAN+D4): 1.90 eV, indirect, from a point near k = (0.49, 0.45, −0.48) to the zone-boundary point k = (0.5, 0, 0). The least direct gap is 2.25 eV, at a point near k = (0.33, 0, −0.22). Here k is in the reciprocal axes of the conventional cell."]}, "run_times": {"this_calculation": ["The learned potential PET-OMat, first guess at the structure, which DFT may not use (24 atoms): 15 s on 4 vCPUs (AMD EPYC).", "r²SCAN+D4 single point, 2 runs (24 atoms): 7 s (144 k-points) and 14 s (40 k-points, spin-polarised) on 16 vCPUs.", "r²SCAN+D4 relaxation (24 atoms, 40 k-points, 10 steps): 17 s on 16 vCPUs (Intel Xeon).", "r²SCAN+D4 single point with band energies, 2 runs (24 atoms, 40 k-points): 7 s (bands at 42 k-points) and 12 s (bands at 100 k-points) on 16 vCPUs.", "Together these used 16 vCPU-minutes."]}}